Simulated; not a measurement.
{"material": "amorphous SiO₂/largely crystalline HfO₂ with an oxide layer of Th, at 10.9×10¹⁴ cations/cm²", "family": "thinner and thicker dipole layers between amorphous silica and largely crystalline hafnia", "design": {"dopant": "Th", "codopant": null, "share": 50, "cations": 12}, "added_cations_1e14_per_cm2": {"Th": 10.88}, "method": "Learned potentials made this structure. NEP89 quenched the two films, and PET-MAD relaxed them, and then, with every mass set to 25 u, melted the middle of the stack at 5000 K, held it at 3200 K for 4.5 ps, cooled it to 1400 K in 9 ps and then to 100 K, and relaxed it. r²SCAN at 500 eV (PAW, Γ point, dipole correction) then relaxed it for up to 12 steps, towards 0.12 eV/Å. Atoms tagged 0 stayed where the potentials put them, and those tagged 2 moved as one body. The undoped stacks' and crystalline oxides' values were calculated beforehand in the DFT code, with the same PAW files. A threshold shift is the vacuum step of a blank, which is the same stack with a layer of HfO₂, less this stack's. The blank's layer has as many cations as this one. What HSE06 adds to the blank is taken from a blank with eight. No cell was tested for whether bonds still join the silica to the hafnia.", "check_against_measurements": "At this dose the method failed its check. With La, Al and Y, mean shifts from the blank were 0.37 V off, where predicting no shift gives 0.29, though the three came out in the measured order. From the stack with no layer, which wasn't the check's zero, they were 0.20 V off. The measured values were interpolated or scaled from other doses, and the other elements and quantities are unchecked at this one. No measured shift was compared for Th.", "limits": "There is no silicon channel, gate metal or fixed charge, and the layer was put at the interface by hand. The potentials have no explicit long-range electrostatics. PET-MAD's energies favour large dipoles more than r²SCAN's do, so it probably exaggerates differences between layers. The slab's free faces can set its gap. The melt's height is fixed by an assumed volume for each oxide, which the added thickness mostly repeats.", "note": "This is one small glass. Its step scatters from glass to glass by 0.6 to 1.2 V, depending on the layer, so only the mean of many is a prediction. A state's shares are as the DFT code divides it among the atoms, and another division would give other shares.", "zero_of_the_shifts": "The blank only adds HfO₂ to HfO₂, which should shift nothing, yet its vacuum step lies 0.41 ± 0.05 V from that of the stack with no layer, for an unknown cause. So the zero of these shifts is unsure by about that much, and those from the blank were mostly more negative than the measured ones.", "threshold_shift_of_all_cells_V": {"mean": -0.515, "standard_error": 0.069, "cells": 127, "mean_from_the_stack_with_no_layer": -0.105}, "r2SCAN": {"vacuum_step_hafnia_less_silica_eV": -1.165, "slab_gap_eV": 4.187, "highest_filled_state_shares": {"Si": 0.0, "O": 0.93, "Hf": 0.02, "Th": 0.05}, "lowest_empty_state_shares": {"Si": 0.0, "O": 0.42, "Hf": 0.57, "Th": 0.01}, "threshold_shift_V": -0.56, "largest_force_left_eV_per_angstrom": 0.095, "dopants": {"Th": {"effective_coordination_number": 6.23, "oxygen_bond_angstrom": 2.369, "share_of_its_oxygens_on_Si": 0.33, "share_of_its_oxygens_on_Hf": 0.59}}, "Si_O_Si_bridges": 41, "oxygens_on_one_Si": 14, "O_O_bonds": 0}, "structure_from_the_learned_potentials": {"cell_angstrom": [10.5, 10.5, 31.0], "elements": "Si Si O O O O Si Si O Si Si Si O O Si O O O O O Si Si Si O Si Si O O Si Si O Si O O O O O Si Si O O O O O O O O O O O Si O Si O O O Si O O O Si O O O O O O O O Si Si O O O O O O O O Hf Hf O Hf Hf O O Hf O O Hf Hf O O O Hf O O O O O O O Hf O O Hf Hf Hf Hf O O Hf Hf O O O Hf Hf O O O O O O Hf O O Hf Hf O O O O Hf O O Hf O O O Hf O Hf O Th O Th O Th O O O Th O O O Th O O Th O O O O O O Th O O Th Th O O Th Th O O Th O O", "tags": "010100010111011111010101011000001110111100011011101101011010000110011010122222112222222112211212121211111112222112212221112122121212211111221111111111111111111111111111111111111111", "positions_angstrom": [[0.085, 1.847, 6.081], [1.091, 8.169, 9.13], [5.733, 1.923, 8.744], [10.339, 0.318, 13.864], [9.48, 2.924, 5.45], [9.494, 8.159, 6.021], [8.336, 3.964, 6.077], [2.349, 8.653, 11.956], [6.788, 7.422, 5.791], [3.08, 3.317, 11.223], [6.793, 2.301, 9.925], [5.357, 1.784, 12.581], [6.843, 3.628, 5.502], [5.71, 6.18, 11.184], [5.241, 7.738, 10.99], [5.294, 5.605, 15.152], [8.821, 8.238, 12.979], [1.618, 7.569, 12.92], [8.656, 5.58, 5.972], [2.378, 10.06, 12.722], [0.212, 9.227, 6.372], [10.474, 3.288, 11.317], [4.4, 2.756, 8.349], [10.289, 4.733, 12.027], [8.275, 7.118, 6.453], [8.845, 7.292, 9.498], [1.61, 8.859, 10.508], [4.267, 8.167, 5.01], [3.259, 9.254, 5.76], [3.869, 7.798, 8.128], [1.657, 8.867, 5.649], [5.261, 3.991, 5.763], [8.036, 1.345, 14.408], [8.208, 6.052, 10.279], [3.865, 7.945, 11.86], [4.216, 2.88, 5.138], [5.758, 3.008, 13.544], [9.029, 1.011, 13.148], [9.232, 5.078, 13.206], [3.609, 3.224, 9.685], [1.594, 2.156, 5.532], [10.28, 0.24, 5.885], [2.362, 7.375, 8.556], [4.83, 8.008, 9.44], [3.789, 2.128, 12.141], [8.092, 7.309, 8.073], [8.241, 1.799, 9.375], [0.962, 2.254, 15.823], [6.809, 3.887, 10.366], [3.715, 9.208, 7.33], [7.072, 5.299, 11.112], [8.627, 8.667, 10.306], [5.203, 6.975, 5.689], [7.704, 5.205, 12.621], [8.313, 3.641, 7.657], [1.526, 2.806, 11.4], [8.041, 8.988, 11.799], [0.012, 2.103, 7.683], [10.438, 7.062, 9.375], [4.516, 6.73, 7.129], [3.172, 1.799, 5.809], [5.078, 5.465, 5.063], [3.427, 1.845, 7.42], [3.296, 4.764, 11.845], [10.069, 3.501, 9.77], [3.462, 0.288, 5.252], [4.916, 3.97, 7.375], [8.246, 0.058, 12.103], [6.246, 1.586, 11.249], [9.313, 2.744, 8.551], [5.439, 6.879, 16.164], [0.502, 9.185, 7.991], [2.83, 9.018, 18.314], [4.296, 4.231, 24.178], [1.819, 2.476, 25.935], [4.628, 5.98, 25.989], [9.878, 2.473, 25.99], [1.82, 5.978, 25.936], [8.415, 6.002, 18.942], [8.645, 7.952, 17.645], [3.185, 9.477, 24.462], [7.068, 9.479, 25.934], [5.773, 7.726, 25.564], [0.522, 4.223, 25.565], [4.296, 0.728, 24.178], [1.768, 7.728, 23.977], [0.521, 7.724, 25.564], [9.312, 9.672, 18.426], [3.453, 7.496, 20.208], [0.524, 0.724, 25.565], [8.436, 9.476, 24.462], [2.13, 4.074, 14.288], [8.724, 8.146, 20.573], [9.548, 0.725, 24.177], [4.054, 4.205, 21.601], [7.018, 7.724, 23.977], [3.613, 2.027, 17.718], [1.819, 9.476, 25.935], [0.777, 9.758, 21.171], [7.07, 5.979, 25.937], [0.847, 7.142, 19.903], [5.544, 9.518, 21.694], [7.386, 4.098, 21.807], [9.471, 4.258, 20.928], [5.59, 2.747, 21.925], [2.037, 7.505, 21.692], [0.743, 3.925, 22.049], [3.185, 5.98, 24.463], [5.771, 0.727, 25.565], [4.627, 9.477, 25.989], [7.066, 2.476, 25.934], [4.488, 9.207, 19.793], [2.176, 0.608, 21.749], [9.879, 5.974, 25.987], [1.768, 4.227, 23.979], [0.493, 6.033, 22.172], [8.435, 2.474, 24.463], [8.436, 5.975, 24.462], [4.625, 2.48, 25.99], [6.994, 0.764, 20.162], [2.933, 2.575, 22.39], [1.265, 10.007, 15.931], [9.546, 4.223, 24.178], [8.158, 2.276, 22.359], [3.186, 2.479, 24.462], [7.018, 0.726, 23.978], [0.635, 1.982, 21.238], [5.77, 4.228, 25.566], [8.726, 3.806, 18.559], [7.016, 4.228, 23.979], [8.12, 6.116, 22.223], [1.768, 0.729, 23.977], [9.547, 7.726, 24.175], [9.642, 6.361, 20.658], [8.61, 9.167, 15.974], [2.062, 4.378, 20.714], [6.385, 0.873, 22.032], [5.742, 5.386, 21.389], [4.297, 7.729, 24.176], [9.878, 9.474, 25.989], [2.802, 0.182, 17.265], [3.208, 5.957, 22.398], [7.066, 8.062, 21.736], [8.056, 9.746, 22.344], [3.239, 5.87, 13.783], [6.43, 8.641, 11.614], [10.499, 8.315, 14.592], [5.046, 10.225, 18.023], [9.413, 0.194, 20.482], [9.88, 6.158, 14.218], [6.897, 7.039, 16.924], [4.318, 3.898, 19.599], [1.995, 3.135, 18.796], [6.691, 4.079, 17.529], [9.162, 1.87, 18.853], [3.702, 0.535, 15.448], [5.651, 1.999, 18.656], [1.178, 0.994, 18.213], [10.287, 7.192, 16.922], [5.944, 10.257, 15.357], [9.134, 3.867, 14.266], [9.615, 2.2, 12.158], [3.63, 0.568, 20.324], [2.947, 9.305, 22.376], [4.458, 6.681, 17.482], [1.905, 6.674, 15.46], [2.06, 1.273, 14.067], [6.431, 1.619, 16.514], [5.043, 8.209, 15.34], [5.926, 5.724, 19.049], [2.09, 6.963, 17.94], [2.376, 4.779, 17.351], [6.171, 7.893, 19.849], [7.065, 3.482, 15.275], [0.493, 4.544, 15.834], [5.376, 0.392, 13.373], [8.996, 3.189, 16.642], [9.85, 0.851, 16.766], [0.114, 4.412, 18.289], [7.111, 3.671, 19.881]]}, "structure_after_r2SCAN": {"cell_angstrom": [10.5, 10.5, 31.0], "elements": "Si Si O O O O Si Si O Si Si Si O O Si O O O O O Si Si Si O Si Si O O Si Si O Si O O O O O Si Si O O O O O O O O O O O Si O Si O O O Si O O O Si O O O O O O O O Si Si O O O O O O O O Hf Hf O Hf Hf O O Hf O O Hf Hf O O O Hf O O O O O O O Hf O O Hf Hf Hf Hf O O Hf Hf O O O Hf Hf O O O O O O Hf O O Hf Hf O O O O Hf O O Hf O O O Hf O Hf O Th O Th O Th O O O Th O O O Th O O Th O O O O O O Th O O Th Th O O Th Th O O Th O O", "tags": "010100010111011111010101011000001110111100011011101101011010000110011010122222112222222112211212121211111112222112212221112122121212211111221111111111111111111111111111111111111111", "positions_angstrom": [[0.085, 1.847, 6.081], [1.068, 8.14, 9.113], [5.733, 1.923, 8.744], [10.262, 0.28, 13.798], [9.48, 2.924, 5.45], [9.494, 8.159, 6.021], [8.336, 3.964, 6.077], [2.286, 8.581, 11.935], [6.788, 7.422, 5.791], [3.036, 3.23, 11.169], [6.796, 2.263, 9.919], [5.255, 1.616, 12.506], [6.843, 3.628, 5.502], [5.642, 6.144, 11.078], [5.188, 7.707, 10.959], [5.149, 5.384, 15.028], [8.748, 8.154, 12.906], [1.544, 7.461, 12.849], [8.656, 5.58, 5.972], [2.267, 9.969, 12.728], [0.212, 9.227, 6.372], [10.425, 3.266, 11.288], [4.4, 2.756, 8.349], [10.188, 4.702, 12.003], [8.275, 7.118, 6.453], [8.844, 7.24, 9.489], [1.545, 8.828, 10.499], [4.267, 8.167, 5.01], [3.259, 9.254, 5.76], [3.869, 7.798, 8.128], [1.657, 8.867, 5.649], [5.261, 3.991, 5.763], [7.953, 1.285, 14.291], [8.189, 6.006, 10.264], [3.804, 7.897, 11.814], [4.216, 2.88, 5.138], [5.528, 2.836, 13.516], [8.964, 0.957, 13.063], [9.082, 4.998, 13.15], [3.558, 3.226, 9.638], [1.594, 2.156, 5.532], [10.28, 0.24, 5.885], [2.362, 7.375, 8.556], [4.827, 8.036, 9.416], [3.708, 1.959, 11.985], [8.092, 7.309, 8.073], [8.249, 1.782, 9.363], [0.848, 2.079, 15.848], [6.767, 3.851, 10.316], [3.715, 9.208, 7.33], [7.001, 5.269, 11.04], [8.615, 8.624, 10.266], [5.203, 6.975, 5.689], [7.563, 5.144, 12.574], [8.313, 3.641, 7.657], [1.47, 2.77, 11.371], [7.991, 8.934, 11.738], [0.012, 2.103, 7.683], [10.433, 7.009, 9.335], [4.516, 6.73, 7.129], [3.172, 1.799, 5.809], [5.078, 5.465, 5.063], [3.427, 1.845, 7.42], [3.29, 4.654, 11.824], [10.058, 3.529, 9.745], [3.462, 0.288, 5.252], [4.916, 3.97, 7.375], [8.224, 0.0, 12.002], [6.249, 1.537, 11.24], [9.313, 2.744, 8.551], [5.248, 6.69, 15.999], [0.502, 9.185, 7.991], [2.653, 8.785, 18.176], [4.026, 3.921, 23.99], [1.55, 2.165, 25.748], [4.359, 5.67, 25.802], [9.608, 2.163, 25.802], [1.55, 5.668, 25.748], [8.144, 5.754, 18.79], [8.427, 7.783, 17.523], [2.916, 9.167, 24.275], [6.799, 9.169, 25.746], [5.504, 7.416, 25.376], [0.252, 3.913, 25.377], [4.026, 0.418, 23.991], [1.498, 7.418, 23.789], [0.251, 7.414, 25.376], [9.042, 9.512, 18.322], [3.24, 7.216, 20.03], [0.254, 0.414, 25.378], [8.167, 9.166, 24.274], [1.927, 3.886, 14.168], [8.5, 7.86, 20.399], [9.278, 0.415, 23.99], [3.819, 3.908, 21.424], [6.749, 7.414, 23.789], [3.414, 1.746, 17.603], [1.55, 9.166, 25.748], [0.562, 9.478, 20.975], [6.8, 5.669, 25.749], [0.627, 6.884, 19.774], [5.3, 9.18, 21.543], [7.143, 3.795, 21.622], [9.219, 3.97, 20.746], [5.347, 2.449, 21.732], [1.806, 7.225, 21.506], [0.476, 3.647, 21.882], [2.915, 5.67, 24.275], [5.501, 0.416, 25.377], [4.358, 9.167, 25.802], [6.796, 2.166, 25.746], [4.303, 8.922, 19.595], [1.955, 0.311, 21.56], [9.609, 5.664, 25.8], [1.499, 3.917, 23.792], [0.243, 5.734, 22.006], [8.165, 2.164, 24.276], [8.166, 5.665, 24.274], [4.356, 2.17, 25.803], [6.717, 0.45, 20.006], [2.707, 2.258, 22.209], [0.985, 9.765, 15.91], [9.276, 3.912, 23.991], [7.901, 1.954, 22.165], [2.916, 2.169, 24.274], [6.748, 0.416, 23.79], [0.364, 1.682, 21.124], [5.501, 3.918, 25.378], [8.523, 3.603, 18.424], [6.746, 3.918, 23.792], [7.886, 5.814, 22.046], [1.499, 0.419, 23.79], [9.277, 7.416, 23.988], [9.41, 6.089, 20.477], [8.442, 9.035, 15.866], [1.822, 4.068, 20.564], [6.089, 0.55, 21.863], [5.506, 5.108, 21.21], [4.027, 7.419, 23.988], [9.608, 9.164, 25.801], [2.518, -0.056, 17.144], [2.965, 5.662, 22.219], [6.832, 7.76, 21.544], [7.804, 9.458, 22.164], [3.088, 5.753, 13.735], [6.386, 8.59, 11.579], [10.386, 8.179, 14.515], [4.892, 9.944, 17.815], [9.189, 0.001, 20.373], [9.688, 6.05, 14.202], [6.697, 6.922, 16.724], [4.094, 3.634, 19.424], [1.785, 2.896, 18.606], [6.484, 3.878, 17.372], [8.892, 1.652, 18.706], [3.469, 0.324, 15.338], [5.465, 1.715, 18.518], [0.951, 0.751, 18.176], [10.082, 7.027, 16.864], [5.681, 10.026, 15.306], [8.988, 3.747, 14.157], [9.563, 2.154, 12.086], [3.49, 0.284, 20.191], [2.704, 9.015, 22.204], [4.262, 6.482, 17.309], [1.695, 6.497, 15.363], [1.944, 1.262, 13.962], [6.336, 1.368, 16.408], [4.76, 7.954, 15.119], [5.672, 5.457, 18.87], [1.866, 6.739, 17.817], [2.186, 4.568, 17.198], [5.966, 7.627, 19.645], [6.913, 3.317, 15.156], [0.303, 4.344, 15.717], [5.258, 0.216, 13.274], [8.843, 3.024, 16.509], [9.588, 0.659, 16.653], [-0.088, 4.248, 18.187], [6.868, 3.404, 19.705]]}, "run_times": ["melt and quench of 2 cells with the learned potential PET-MAD, 64 runs (180 atoms): 2,198 to 5,347 s each on 4 vCPUs (AMD EPYC, Intel Xeon).", "r²SCAN relaxation, 127 runs (180 atoms): 214 to 1,680 s each on 16 vCPUs (AMD EPYC, Intel Xeon).", "HSE06 single point, 4 runs (180 atoms): 546 to 1,137 s each on 16 vCPUs (AMD EPYC, Intel Xeon)."]}